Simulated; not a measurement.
{"formula": "Hf3Fe", "space_group": "Immm", "property": "magnetic ground state among collinear orders", "method": {"name": "r²SCAN", "program": "dft", "known_error": "On metals of V to Ni other than oxides and halides in our tests, it told rightly whether a magnet has a net moment or is an antiferromagnet in 82 of 96, made strong magnets' net moments 14% too large on average, and gave moments to 13 of 22 that have no magnetic order. Its competing phases and elements may have used any of our builds. Put on one zero, their energies agreed within 0.13 meV per atom in nine of ten, but about one magnetic run in fifty ended in another state."}, "notes": ["The moments are spins alone, and a site's is that within a sphere whose radius is about 0.4 of its atom's shortest bond.", "A label such as Hf1 counts that element's sites, in the structure's order.", "The values with spin–orbit coupling rest on a further run, with no atom moved and the spins started along c. All the others leave it out.", "r²SCAN puts the magnetic metals Cr, Fe and Co too low in energy beside many of their compounds, so one that has been made can seem unstable, most of all where that element is among its competing phases.", "Plain r²SCAN's moments in the antiferromagnetic metals that we tested were about right where the measured ones are large, but 1 to 2 μB too high where those are about 2 μB or less. Plain r²SCAN also gives moments, small or large, to many metals that have no magnetic order."], "caution": "Some of these results are doubtful; see the notes after them.", "structure": {"cell": {"a": 3.28, "b": 4.787, "c": 9.691}, "sites": [["Hf", "2a", 0, 0, 0], ["Hf", "4j", 0.5, 0, 0.2891], ["Fe", "2c", 0.5, 0.5, 0]], "relaxed_in": "r²SCAN", "starting_structure": "a calculated one from the Alexandria database"}, "values": {"magnetic_order": "antiferromagnetic", "kind_of_order_is_decided_in_this_method": true, "net_moment_μB_per_formula_unit": 0.0, "site_moments_μB": {"Hf1": [0.21, -0.21], "Hf2": [0.11, -0.11, 0.08, -0.08], "Fe": [1.31, -1.31]}, "with_spin_orbit": {"sizes_of_spin_moments_μB": {"Hf": {"from": 0.08, "to": 0.2}, "Fe": 1.32}}, "without_it_on_the_same_k_points": {"sizes_of_spin_moments_μB": {"Hf": {"from": 0.08, "to": 0.21}, "Fe": 1.31}}, "list_of_orders": [{"order": "the ground state's order (spins opposed in none of the Fe–Fe pairs at 3.28 Å, none at 4.79 Å and half at 5.65 Å)", "energy_meV_per_magnetic_atom": -14.0}, {"order": "spins opposed in none of the Fe–Fe pairs at 3.28 Å, half at 4.79 Å and 3/4 at 5.65 Å", "energy_meV_per_magnetic_atom": -9.1}, {"order": "spins opposed in none of the Fe–Fe pairs at 3.28 Å, none at 4.79 Å and all at 5.65 Å", "energy_meV_per_magnetic_atom": -5.0}, {"order": "parallel spins", "energy_meV_per_magnetic_atom": 0}, {"order": "spins opposed in all of the Fe–Fe pairs at 3.28 Å, none at 4.79 Å and half at 5.65 Å", "energy_meV_per_magnetic_atom": 82}]}, "ground_state": {"method": "r²SCAN", "program": "dft", "energy_above_hull_meV_per_atom": 96}, "notes_on_the_results": {"notes": ["By their coarse meshes of k-points, the list's energies can be several meV off.", "Another structure of this formula, one built by analogy with a form of Zr₃Fe, in space group Cmcm, lies 17 meV per atom below the crystal.", "Spins are parallel out to 4.79 Å, and opposed in half of the Fe–Fe pairs at 5.65 Å and in none at 5.80 Å. The spins form (001) layers 4.8 Å apart, two up and two down.", "This is the lowest state found from 15 collinear starts. The list's distances and energies, per Fe, are from rougher runs with fewer k-points, on the structure relaxed from parallel spins. With the two compared states relaxed and with the full k-points, this state lies 12.5 meV per Fe below parallel spins. The list leaves out further states, from +1.0 up."]}}